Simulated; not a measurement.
{"formula": "FeSi", "space_group": "P2_13", "property": "magnetocrystalline anisotropy and orbital moments", "method": {"name": "r²SCAN with spin–orbit coupling, in the projected form, by second variation, summed by tetrahedra, without the spins' canting", "program": "dft", "known_error": "On 20 ferromagnetic metals in our tests, given their measured structures and orders, it had the measured easy direction for 16 and the anisotropy constant within a factor of two for 10, but another order can reverse its sign. r²SCAN has no unique form for spins that can tilt. On 60 random magnets with small cells, in the DFT code but with smearing, older PAW data and coarser k-meshes, the spin–orbit part in its multicollinear form, which we trust less, differed from the projected form's by a median of 21%, and had the other sign for 6."}, "notes": ["The anisotropy is for 0 K, and includes the dipolar energy. We haven't tested the orbital moments against measurements.", "The remaining notes are on the crystal's structure and ground state.", "r²SCAN can give a metal moments that are too large, or that the real one lacks, and can choose the wrong order."], "caution": "The crystal's structure or ground state is in some doubt; see the notes after the results.", "structure": {"cell": {"a": 4.445}, "sites": [["Fe", "4a", 0.1109, 0.1109, 0.1109], ["Si", "4a", 0.4052, 0.4052, 0.4052]], "relaxed_in": "r²SCAN", "starting_structure": "a calculated one from the Materials Project"}, "values": {"anisotropy_constant_MJ_per_m3": 0.47, "anisotropy_energy_meV_per_magnetic_atom": 0.064, "easy_axis": "[0 1 −0.53]", "hard_axis": "[0 0.53 1]", "direction_is_clear_of_the_k_point_error": true, "orbital_moments_μB": {"spins along [0 1 −0.53]": {"Fe": 0.035}, "spins along a": {"Fe": 0.032}}}, "ground_state": {"method": "r²SCAN", "program": "dft", "energy_above_hull_meV_per_atom": 0, "magnetic_order": "antiferromagnetic", "kind_of_order_is_decided_in_this_method": false}, "notes_on_the_results": {"notes": ["In the calculated order, spins are opposed in 1/3 of the Fe–Fe pairs at 2.73 Å. The real crystal's pattern can be another.", "Spin–orbit coupling is added to the collinear state by second variation. In r²SCAN the spin moments within atomic spheres are Fe ±1.51 and ±1.17; Si ±0.06 and 0.00 μB.", "The easiest direction is [0 1 −0.53]. Spins along a cost 0.064 meV per magnetic atom more, and along [0 0.53 1], the hardest, 0.093. The barrier between the first two is K = 0.47 MJ/m³, to within about 0.01 from the k-points and how they are summed. The order has less symmetry than the crystal, and this is for the domain whose spins are reversed by the shortest step along c and kept by that along a.", "In meV per magnetic atom, the energy along a less that along [0 1 −0.53] is made of +0.062 from spin–orbit coupling in second variation with smearing, +0.001 from removing the smearing and +0.002 from the dipolar fields between the atoms (without a sample's shape). Half the change in each element's spin–orbit energy is Fe +0.062, Si +0.000. That splits what two elements cause together equally between them, and would add up to the first part if second order were exact.", "Orbital moments are means over a site's atoms, projected on orthogonalised (Löwdin) atomic orbitals, in second variation, and positive where parallel to the atom's spin.", "The dipolar part is summed over the spin density of the run without spin–orbit coupling. It leaves out each atom's field on itself, taking an atom to be all the points that lie nearest to it. With touching spheres as the atoms, it would be +0.001 meV per magnetic atom, in place of +0.002.", "In its projected form, r²SCAN sees the spin density only along the direction that is being tested, so a tilt of the spins away from that direction has no exchange field. Symmetry lets the spins cant when they lie along some of these directions. The projected form leaves out the energy of that canting, which can exceed the whole anisotropy, and reverse its sign.", "The finest k-mesh has 1,728 points. The directions' energies are summed on it by tetrahedra, which have no smearing but converge more slowly with the k-mesh. The density, the spin and orbital moments and the elements' shares have a Gaussian smearing of 0.1 eV. The PAW data and the cutoff, of 561 eV, are the defaults of the DFT code.", "The remaining notes are on the crystal's structure and ground state.", "The magnetic order is undecided, since the lowest states are too close to rank with confidence.", "In its magnetic order, a distortion strains the crystal by up to 1.5% and shifts atoms by up to 0.05 Å, which is averaged out in the structure that is given."]}, "run_times": {"this_property": ["r²SCAN single point (16 atoms, 216 k-points, spin-polarised): 43 s on 8 vCPUs (Intel Xeon).", "NumPy and SciPy, dipolar sum over the spin density: 8 s on 8 vCPUs (Intel Xeon).", "r²SCAN single point with force-theorem magnetic anisotropy, continued from the converged state (16 atoms, 216 k-points, 1,728-point k-mesh for the non-self-consistent bands, spin-polarised): 15 min on 8 vCPUs (Intel Xeon).", "Together these used 2.1 vCPU-hours."]}}